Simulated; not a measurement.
{"formula": "SrMoO3", "space_group": "Pm-3m", "property": "surface energy and work function", "of": {"face": "(2 1 0)", "termination": "half a plane of SrO, with MoO2 at 0.89 Å beneath it as cut"}, "method": {"name": "r²SCAN on a slab", "program": "dft", "known_error": "In our r²SCAN tests on four faces of Fe and Ni, work functions were 0.25 to 1.0 eV too low, and Fe's mean surface energy matched measurement; other magnets' are untested."}, "notes": ["The slab was started in the crystal's magnetic order, and no other was tried at the face.", "The surface stress is rough: in our test on one face of a metal, it went from 0.8 to 1.9 N/m with the mesh and the thickness.", "The moments are sizes, for each element's outermost atoms, however deep those lie. Each is within a sphere whose radius is about 0.4 of its atom's shortest bond, so a change in that bond at the face changes the value by that alone.", "The cut leaves half of one plane on each side, and a face that ends in a whole plane can have very different values.", "The cut breaks 27.9 Sr–O (2.81 to 2.83 Å) and 8.4 Mo–O (1.97 to 2.00 Å) bonds per nm², for the two new faces together.", "In r²SCAN+U (U = 2.7 eV on Mo) the crystal is a metal. Here it's relaxed and cut without the U, since our slabs can't be started from the orbitals that it fills with one. The slab's d or f electrons may still have settled in other orbitals than the crystal's, which isn't checked directly.", "The slab's atoms weren't shaken in DFT, so any distortion that orders the orbitals at the face may have been missed. In our tests with a U on six faces whose ions have a choice of orbitals, shaking lowered two surface energies, by 12 and 23%.", "The slab is bare and stoichiometric. A learned potential (PET-OMat) chose its cut and starting positions, from which r²SCAN relaxed it, with its middle held. A reconstruction may have been missed, and no other thickness was tried.", "The remaining notes are on the crystal's structure and ground state.", "Without a U, r²SCAN can turn an insulating oxide or halide with moments into a metal.", "r²SCAN can give a metal moments that are too large, or that the real one lacks, and can choose the wrong order."], "caution": "Some of these results are doubtful; see the notes after them.", "structure": {"cell": {"a": 3.986}, "sites": [["Sr", "1a", 0, 0, 0], ["Mo", "1b", 0.5, 0.5, 0.5], ["O", "3c", 0, 0.5, 0.5]], "relaxed_in": "r²SCAN", "starting_structure": "a calculated one from the Materials Project", "slab": {"atoms": 60, "thickness_A": 10.6, "surface_cell": {"a": 8.01, "b": 8.93, "gamma": 90.0}}}, "values": {"surface_energy_J_per_m2": 1.57, "work_function_eV": 2.78, "tensile_surface_stress_averaged_over_directions_N_per_m": 1.3, "outer_atoms_move_out_from_slab_middle_A": {"Sr": -0.28, "O": -0.12}, "moment_within_spheres_of_topmost_atoms_μB": {"Mo": 0.38}, "their_moment_within_spheres_in_the_crystal_μB": {"Mo": 0.78}}, "ground_state": {"method": "r²SCAN", "program": "dft", "energy_above_hull_meV_per_atom": 0, "magnetic_order": "antiferromagnetic"}, "notes_on_the_results": {"notes": ["Relaxed in the learned potential, the crystal itself gains a little by distorting, which may have lowered this surface energy by up to 0.08 J/m².", "Another cut of this face gives 1.55 J/m², as the mean of its two sides.", "Another cut of this face gives 1.52 J/m², as the mean of its two sides.", "The remaining notes are on the crystal's structure and ground state.", "In its magnetic order, a distortion strains the crystal by up to 1.0%, which is averaged out in the structure that is given."]}, "run_times": {"this_property": ["The learned potential PET-OMat, first guess at the structure, which DFT may not use (10 atoms): 7 s on 4 vCPUs (Intel Xeon).", "The learned potential PET-OMat, screening and relaxations of candidate slabs, 4 runs (at most 96 atoms): from 41 s (1 face) to 4.5 min (7 faces) on 16 vCPUs, summing to 8.1 min.", "r²SCAN relaxation in a fixed cell, 6 runs (spin-polarised, cell with vacuum): from 20 min (50 atoms, 30 k-points, 11 steps) to 71 min (50 atoms, 28 k-points, 28 steps) on 16 vCPUs (AMD EPYC), summing to 4.2 h.", "r²SCAN relaxation in a fixed cell (50 atoms, 30 k-points, spin-polarised, cell with vacuum, 13 steps): 50 min on 32 vCPUs (AMD EPYC).", "r²SCAN single point, 9 runs (spin-polarised): from 71 s (10 atoms, 1,820 k-points) to 14 min (60 atoms, 49 k-points, cell with vacuum) on 16 vCPUs, summing to 70 min.", "r²SCAN single point (50 atoms, 60 k-points, spin-polarised, cell with vacuum): 23 min on 32 vCPUs (AMD EPYC).", "r²SCAN relaxation in a fixed cell, with its SCF unconverged (50 atoms, 30 k-points, spin-polarised, cell with vacuum, 4 steps): 19 min on 16 vCPUs (AMD EPYC).", "Together these used 132 vCPU-hours.", "These runs were for 7 cuts of its faces together."]}}